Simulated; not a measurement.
{"formula": "NiRh3Ga", "space_group": "Cmcm", "property": "electric field gradients and quadrupole couplings", "method": {"name": "r²SCAN", "program": "our DFT code", "known_error": "In our tests on 74 crystals, none a known magnet or with a U, 83 quadrupole couplings lay typically 10% from the measured ones, but small ones can be far off, and in four salts with nearly degenerate d orbitals Fe's Mössbauer splittings were mostly 1.6 to 3 times too large."}, "notes": ["The gradients are for atoms at rest. Vzz is the tensor's principal value of largest size. A coupling is the size of eQVzz/h, for the isotope's tabulated quadrupole moment Q (Stone, IAEA, INDC(NDS)-0833, 2021). A site's number counts its element's sites in the structure's order.", "The gradient at Ni is less sure than the known error says. In our repeats of gradients over 0.3 × 10²¹ V/m² that passed our other checks, our DFT code's and VASP's sizes differed by over a quarter at 17 of 48 sites of Ni and 12 of 44 of Ir, against 4% of all others.", "The gradients are those of the magnetic state, whose order, uneven filling of the orbitals or slight distortion can give a site a gradient or an asymmetry that the structure's symmetry forbids. Where it makes a site's atoms differ, the largest is given. An NQR line leaves out the hyperfine field of that order, which would split it.", "The remaining notes are on the crystal's structure and ground state.", "r²SCAN can give a metal moments that are too large, or that the real one lacks, and can choose the wrong order."], "caution": "Some of these results are doubtful; see the notes after them.", "values": {"sites": {"Ni": {"Vzz_1e21_V_per_m2": 0.44, "asymmetry": 0.18, "isotope": "61Ni", "quadrupole_coupling_size_MHz": 1.74, "highest_NQR_line_MHz": 0.876}, "Rh1": {"Vzz_1e21_V_per_m2": -1.09, "asymmetry": 0.41}, "Rh2": {"Vzz_1e21_V_per_m2": 4.08, "asymmetry": 0.06}, "Rh3": {"Vzz_1e21_V_per_m2": -0.85, "asymmetry": 0.19}, "Ga": {"Vzz_1e21_V_per_m2": -2.16, "asymmetry": 0.31, "Vzz_axis": "along b", "isotope": "69Ga", "quadrupole_coupling_size_MHz": 8.92, "highest_NQR_line_MHz": 4.53}}}, "structure": {"cell": {"a": 3.89, "b": 17.378, "c": 3.884}, "sites": [["Ni", "4c", 0, 0.152, 0.25], ["Rh", "4c", 0, 0.5548, 0.25], ["Rh", "4c", 0, 0.7504, 0.25], ["Rh", "4c", 0, 0.9472, 0.25], ["Ga", "4c", 0, 0.3479, 0.25]], "relaxed_in": "r²SCAN", "starting_structure": "a calculated one from the Alexandria database"}, "ground_state": {"method": "r²SCAN", "program": "our DFT code", "energy_above_hull_meV_per_atom": 68, "magnetic_order": "ferromagnetic", "kind_of_order_is_decided_in_this_method": false}, "notes_on_the_results": {"notes": ["By Löwdin's projections, Ga's p orbital along the axis of Vzz holds 0.82 electrons, and the two across it 0.80 each on average. These counts move charge from anions to cations, so they compare only between sites with like neighbours, and to about 0.03 electron. In our tests an imbalance of under 0.2 electron followed the gradient poorly.", "At Ni, Rh1, Rh2 and Rh3, a coarser mesh of k-points may change the gradient by up to a quarter, or by 0.04 × 10²¹ V/m² where it is small.", "The remaining notes are on the crystal's structure and ground state.", "The magnetic order is undecided, since the lowest states are too close to rank with confidence."]}, "run_times": {"this_property": ["Our DFT code, r²SCAN single point with electric field gradients, 2 runs (10 atoms, spin-polarised): 95 s (1,512 k-points) and 2.5 min (3,000 k-points) on 16 vCPUs (AMD EPYC).", "Our DFT code, r²SCAN single point (10 atoms, 720 k-points, spin-polarised): 47 s on 16 vCPUs (AMD EPYC).", "Together these used 77 vCPU-minutes."]}}